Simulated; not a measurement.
{"formula": "LiBeBO3", "space_group": "P-1", "property": "elastic stiffness", "method": {"name": "r²SCAN, from the stresses under strains of about 1% with the atoms relaxed, at 0 K", "program": "dft", "known_error": "In our tests of r²SCAN on semiconductors and insulators without moments, the bulk modulus was typically 6% from the measured one (167 crystals), and the shear modulus 4%, mostly too high (57)."}, "notes": ["The constants are the independent ones, in Voigt's notation, with x along a and y in the plane of a and b.", "The first three moduli are a polycrystal's, as Hill's means of Reuss's and Voigt's bounds, and they give the sound speeds and the Debye temperature. The hydrostatic bulk modulus is a single crystal's, in the limit of zero pressure. The minimum conductivity is Cahill's estimate of what vibrations alone would carry in the same solid fully disordered, at high temperature, and isn't the crystal's.", "An elastically stable crystal can still have unstable vibrations.", "The remaining notes are on the crystal's structure and ground state.", "The gap in r²SCAN is typically 20 to 30% too narrow, by our tests."], "caution": "Some of these results are doubtful; see the notes after them.", "values": {"bulk_modulus_GPa": 104, "shear_modulus_GPa": 54.0, "young_modulus_GPa": 138, "poisson_ratio": 0.28, "elastically_stable": true, "elastic_constants_GPa": {"C11": 267, "C12": 87.7, "C13": 68.6, "C22": 307, "C23": 52.5, "C33": 97.6, "C44": 38.9, "C55": 35.2, "C66": 105, "C14": -0.2, "C15": -34.5, "C16": -0.3, "C24": -25.8, "C25": -7.7, "C26": 18.4, "C34": -6.8, "C35": 9.1, "C36": -0.3, "C45": -4.5, "C46": -17.9, "C56": -1.0}, "density_g_per_cm3": 2.46, "hydrostatic_bulk_modulus_GPa": 86.8, "bulk_modulus_bounds_GPa": [86.8, 121], "shear_modulus_bounds_GPa": [41.3, 66.6], "universal_anisotropy_index": 3.5, "bulk_over_shear_modulus": 1.93, "young_moduli_along_x_y_z_GPa": [165, 252, 66.5], "linear_compressibilities_along_x_y_z_per_TPa": [0.74, 1.68, 9.09], "longitudinal_sound_speed_km_per_s": 8.46, "transverse_sound_speed_km_per_s": 4.69, "mean_sound_speed_km_per_s": 5.22, "debye_temperature_K": 764, "minimum_lattice_thermal_conductivity_W_per_m_K": 2.4}, "structure": {"cell": {"a": 4.605, "b": 4.667, "c": 5.851, "alpha": 68.27, "beta": 72.17, "gamma": 61.12}, "sites": [["Li", "2i", 0.2441, 0.1299, 0.1617], ["Be", "2i", 0.142, 0.2733, 0.6568], ["B", "2i", 0.4293, 0.598, 0.7313], ["O", "2i", 0.1692, 0.9016, 0.7404], ["O", "2i", 0.2434, 0.4224, 0.3398], ["O", "2i", 0.3755, 0.3108, 0.7927]], "relaxed_in": "r²SCAN", "starting_structure": "a measured one from the Crystallography Open Database"}, "ground_state": {"method": "r²SCAN", "program": "dft", "energy_above_hull_meV_per_atom": 10, "magnetic_order": "none"}, "notes_on_the_results": {"notes": ["The crystal is so anisotropic that its polycrystal's moduli are only a rough guide."]}, "run_times": {"this_property": ["r²SCAN relaxation in a fixed cell for the elastic constants, 13 runs (12 atoms, 192 k-points): from 6 s (1 step) to 13 s (5 steps) on 16 vCPUs (AMD EPYC), summing to 2.4 min."]}}